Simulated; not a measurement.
{"formula": "Sc2VO5", "space_group": "C2", "property": "effective masses", "method": {"name": "r²SCAN+U without spin–orbit coupling or phonons, as the bare bands' conductivity masses, averaged over each edge's carriers at 300 K", "program": "The DFT code and BoltzTraP2 26.3.1"}, "notes": ["A carrier's mass is the harmonic mean over directions.", "The distance to the next band is the least at one k-point, among the states within 0.1 eV of the edge.", "The moments are held in their order, which a real crystal may have lost at 300 K. Another order, even of nearly the same energy, can halve or double a heavy mass.", "Values are capped at 50 mₑ. A heavier mass is only rough, and the interpolation's noise can make it far too light.", "These masses can depend strongly on the U, and with the same U two codes differed by a quarter in one of our tests. Real carriers in such a crystal may hop as small polarons, which are left out.", "Coordinates of k are in the reciprocal axes of the conventional cell.", "The remaining notes are on the crystal's structure and ground state.", "In our tests on oxides, the gap in r²SCAN with a U missed measured ones by 0.5 eV on average, and was about as often too wide as too narrow.", "r²SCAN+U can choose the wrong magnetic order, or give one to a crystal that really has none.", "With a U, an order of the d orbitals can distort a crystal far more than it really does."], "caution": "Some of these results are doubtful; see the notes after them.", "structure": {"cell": {"a": 10.968, "b": 14.589, "c": 11.028, "beta": 90.36}, "sites": [["Sc", "4c", 0.0213, 0, 0.3473], ["Sc", "4c", 0.0244, 0.4995, 0.8447], ["Sc", "4c", 0.0767, 0.334, 0.3758], ["Sc", "4c", 0.0771, 0.8344, 0.8736], ["Sc", "4c", 0.1241, 0.814, 0.5765], ["Sc", "4c", 0.1268, 0.3182, 0.0796], ["Sc", "4c", 0.1546, 0.6525, 0.0223], ["Sc", "4c", 0.1577, 0.1501, 0.527], ["Sc", "4c", 0.2412, 0.0047, 0.7832], ["Sc", "4c", 0.2482, 0.6344, 0.7485], ["V", "4c", 0.0524, 0.1598, 0.8457], ["V", "4c", 0.0547, 0.6568, 0.3444], ["V", "4c", 0.1508, 0.9909, 0.0599], ["V", "4c", 0.1556, 0.4897, 0.5517], ["V", "4c", 0.2487, 0.8252, 0.249], ["O", "2a", 0, 0.214, 0], ["O", "2a", 0, 0.402, 0], ["O", "2a", 0, 0.5755, 0], ["O", "2a", 0, 0.7486, 0], ["O", "2a", 0, 0.9338, 0], ["O", "2b", 0, 0.0769, 0.5], ["O", "2b", 0, 0.2488, 0.5], ["O", "2b", 0, 0.4369, 0.5], ["O", "2b", 0, 0.7138, 0.5], ["O", "2b", 0, 0.9015, 0.5], ["O", "4c", 0.0268, 0.25, 0.2265], ["O", "4c", 0.0323, 0.7448, 0.7247], ["O", "4c", 0.0768, 0.0752, 0.1802], ["O", "4c", 0.0779, 0.5705, 0.6734], ["O", "4c", 0.1117, 0.416, 0.2283], ["O", "4c", 0.114, 0.9129, 0.719], ["O", "4c", 0.1164, 0.6012, 0.1967], ["O", "4c", 0.1197, 0.099, 0.6993], ["O", "4c", 0.128, 0.8937, 0.2068], ["O", "4c", 0.1334, 0.3956, 0.7065], ["O", "4c", 0.1639, 0.581, 0.4315], ["O", "4c", 0.1692, 0.0859, 0.9264], ["O", "4c", 0.1964, 0.0465, 0.3886], ["O", "4c", 0.1957, 0.5475, 0.886], ["O", "4c", 0.2074, 0.7525, 0.3661], ["O", "4c", 0.2095, 0.2604, 0.8738], ["O", "4c", 0.223, 0.2335, 0.3849], ["O", "4c", 0.2236, 0.7338, 0.8825], ["O", "4c", 0.2259, 0.4007, 0.4735], ["O", "4c", 0.227, 0.911, 0.9407]], "relaxed_in": "r²SCAN+U (U = 1 eV on V)", "starting_structure": "a measured one from the Crystallography Open Database"}, "values": {"electron_mass_mₑ": "over 50", "electron_masses_by_direction_mₑ": {"along b": 45, "along a": "over 50", "along c": "over 50"}, "electron_density_of_states_mass_mₑ": 14, "effective_density_of_conduction_states_at_300_K_per_cm3": 1.3e+21, "conduction_bottom_at": "Γ", "distance_to_the_next_conduction_band_of_its_spin_eV": 0.05, "hole_mass_mₑ": "over 50", "hole_masses_by_direction_mₑ": {"along b": 39, "along a": "over 50", "along c": "over 50"}, "hole_density_of_states_mass_mₑ": 12, "effective_density_of_valence_states_at_300_K_per_cm3": 1.1e+21, "valence_top_at": "zone-boundary point k = (0, 1, 0.5)", "distance_to_the_next_valence_band_of_its_spin_eV": 0.15}, "ground_state": {"method": "r²SCAN+U", "program": "dft", "energy_above_hull_meV_per_atom": 0, "magnetic_order": "antiferromagnetic"}, "notes_on_the_results": {"notes": ["Electrons, whose edge lies at Γ: 44.6 mₑ along b, 80 along a and 270 along c, with a harmonic mean of 78. Their density-of-states mass, with all bands and valleys, is 14.1 mₑ. At the edge's own wavevector, the next band of its spin lies 0.07 eV higher. Among the states within 0.1 eV of the edge, that vertical distance falls to about 0.05 eV.", "Holes, whose edge lies at the zone-boundary point k = (0, 1, 0.5): 39.2 mₑ along b, 67 along a and 400 along c, with a harmonic mean of 70. Their density-of-states mass, with all bands and valleys, is 12.1 mₑ. At the edge's own wavevector, the next band of its spin lies 0.19 eV lower. Among the states within 0.1 eV of the edge, that vertical distance falls to about 0.15 eV.", "The gap of these bands, 0.88 eV, is well under HSE06's, 2.15, but HSE06 can overstate the gaps of such compounds, so either may be the nearer.", "The remaining notes are on the crystal's structure and ground state.", "The crystal's relaxation began in space group I-4 with 40 atoms in the primitive cell, and didn't keep that symmetry.", "Against the structure on which the magnetic orders were first compared, the lowest one's relaxation shifts atoms by up to 0.41 Å."], "on_the_method": {"known_error": "We have no test on magnets or on bands as narrow as its electrons' and holes', whose masses depend strongly on the functional and the U, and whose real carriers often hop as small polarons."}}, "run_times": {"this_property": ["r²SCAN+U single point with band energies, 6 runs (80 atoms, 48 k-points, spin-polarised): from 28 min (bands at 40 k-points) to 60 min (bands at 160 k-points) on 16 vCPUs, summing to 4.0 h.", "BoltzTraP2, band interpolation and Boltzmann transport (80 atoms, 20 bands, 32 irreducible k-points): 4 s on 4 vCPUs (AMD EPYC).", "Together these used 64 vCPU-hours."]}}